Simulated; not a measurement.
{"property": "adsorption energy", "adsorbate": "SiH4", "adsorbate_name": "silane", "adsorbate_formula": "H4Si", "surface": "bare β-Ga₂O₃(010)", "series": ["Adsorption of the hydrides of Si, P, S and Cl on bare β-Ga₂O₃(010), changing the element", "Adsorption of the chlorosilanes on bare β-Ga₂O₃(010), changing the number of Cl", "Adsorption of the methylsilanes on bare β-Ga₂O₃(010), changing the number of methyl groups", "Adsorption of the dimethylaminosilanes on bare β-Ga₂O₃(010), changing the number of amino groups", "Adsorption of the compounds SiX4 on bare β-Ga₂O₃(010), changing the ligands", "Adsorption of the compounds MH4 on bare β-Ga₂O₃(010), changing the central atom M", "Adsorption of SiH4 on bare oxides, changing the oxide", "Adsorption of SiH4 on β-Ga₂O₃(010), changing how the surface is ended"], "definition": "The energy of the slab with one adsorbate, less those of the relaxed clean slab and the free adsorbate, so that a negative one means binding. It has no zero-point, thermal or spin–orbit term.", "method": "Plane-wave PAW DFT, with a dipole correction and Gaussian smearing of 0.01 eV, extrapolated to none. r²SCAN+rVV10 relaxed the slabs at a cutoff of 570 eV with the Γ point. rev-vdW-DF2, RPBE-D3, HSE06-D3 and ωB97M-V are self-consistent single points on those structures, at 510 eV (570 for ωB97M-V). D3 is the dftd3 library's, with zero damping for RPBE and Becke–Johnson damping for HSE06. The free adsorbate is in a box, at Γ. The DFT code's cutoffs are the middle of a smooth edge, and its single points have its search for lower electronic states. The slab's runs have no spin, and that with the adsorbate was tested for a magnetic state.", "slab": "The slab was cut from the bulk crystal, with 6 planes, of which the lowest 2 are held. Its back is bare and relaxed. Its cell has 48 Ga and 72 O, and one adsorbate on one side, which is 0.73 per nm².", "search": "The learned potential PET-MAD with D3 proposed poses from 80 starts and 48 further moves, and a second search proposed other sites for a product. DFT took a few steps in 12 trials, and went on to relax 4. The search was for the whole molecule, and didn't look for its reactions, whose products may lie much lower. Starts were put in contact, so a barrier may lie between the gas and a structure here.", "known_errors": "Against 25 measured energies of small molecules on bare MgO, TiO₂ and ZnO, r²SCAN+rVV10 passed our check. It missed them by 0.12 eV on average (20% of their mean), always binding too strongly, and changes between like cases by 0.08 eV (23%). The other methods' errors in the energies were 9% in rev-vdW-DF2, 17% in RPBE-D3, 24% in HSE06-D3 and 19% in ωB97M-V. None of those adsorbates had Si, so this case counts as unchecked. In 76 adsorptions of molecules on silicon and, less often, its oxide and nitride, mostly weak ones, the mean differences from our values corrected to CCSD(T) were 8% (0.05 eV) for r²SCAN+rVV10, 10% for rev-vdW-DF2, 12% for ωB97M-V, 15% for RPBE-D3 and 17% for HSE06-D3. In 70 random cases, two searches that were at least as thorough as this one differed by over 0.05 eV in five (by up to 1.2 eV, or about 50%), and in a sixth only one of them found a minimum with the molecule whole. So a lower structure is missed in a few per cent or more. In 25 cases, 1.3 to 2 times the area moved the energy by 0.02 eV on average (1%), and 0.19 at most. In 27 cases on nine crystalline faces, a slab half as thick again moved it by 0.01 eV on average (1%) and 0.08 at most, but on rutile TiO₂(110) the thickness moved it by up to 0.3 eV (12%).", "notes": ["The energies here count from a higher, metastable form."], "doubts": ["Some of these results are doubtful; see the notes after them."], "adsorption_energy_eV": {"r²SCAN+rVV10": -1.54, "rev-vdW-DF2": -1.18, "RPBE-D3": -0.95, "HSE06-D3": -1.6, "ωB97M-V": -1.42}, "agreement": "The 5 functionals agree on the sign. They span 0.65 eV, or 42% of r²SCAN+rVV10's value.", "lower_product_from_another_start": {"about": "So in r²SCAN+rVV10 the whole adsorbate is at best metastable. The barrier to this wasn't calculated and may be high, and other products may lie lower.", "binding": "It is split into SiH3 (bonded to the surface's O) and H (bonded to the surface's Ga). Within the adsorbate 1 Si–H bond opened.", "energy_from_the_same_zero_eV": {"r²SCAN+rVV10": -2.41, "rev-vdW-DF2": -2.13, "RPBE-D3": -1.92, "HSE06-D3": -2.43, "ωB97M-V": -2.48}}, "in_r²SCAN+rVV10": {"geometry": {"about": "A bond here is a distance within 0.4 Å of the sum of two covalent radii, or 0.3 Å with H.", "binding": "Its Si is bonded to 2 O of the surface; 2 of its H are each bonded to 1 Ga of the surface.", "bonds_to_the_surface": {"adsorbate Si (which had bonds to 4 H) to surface O (which had bonds to 2 Ga)": {"ang": [1.82, 1.82], "bond_index_ICOBI": [0.46, 0.45]}, "adsorbate H (which had bonds to 1 Si) to surface Ga (which had bonds to 4 O)": {"ang": [1.69, 1.69], "bond_index_ICOBI": [0.47, 0.47]}}, "height_of_its_lowest_Si_over_the_outermost_O_ang": 1.25, "its_most_changed_bonds_free_and_adsorbed_ang": {"Si–H": [[1.481, 1.772], [1.481, 1.77], [1.481, 1.498], [1.481, 1.497]]}, "largest_move_in_the_slab_but_for_H_ang": {"Ga": 0.23}, "shortest_distance_to_its_periodic_images_ang": 9.16}, "parts_of_the_energy_eV": {"straining_the_slab": 1.52, "straining_the_adsorbate": 2.87, "joining_the_two_in_those_shapes": -5.93}, "rVV10's_term_within_the_whole_eV": -0.24, "bader_charges_e": {"net_on_the_adsorbate's_atoms": 0.51, "at_its_closest_bonds_before_and_after": {"adsorbate Si (which had bonds to 4 H)": [2.77, 2.96], "surface O (which had bonds to 2 Ga)": [-1.23, -1.44], "adsorbate H (which had bonds to 1 Si)": [-0.69, -0.55], "surface Ga (which had bonds to 4 O)": [1.92, 1.86]}}, "dipole_of_the_free_adsorbate_debye": 0.0, "shift_of_the_vacuum_level_on_adsorption_eV": 0.18, "vibrations": {"about": "Harmonic and unscaled. The slab is fixed but for atoms bonded to the adsorbate (unless 6.5 or more times as heavy as their partner), so some modes are partly the slab's. The zero-point change is with all of it fixed. The adsorbed list has only modes with over 12% of their kinetic energy on the adsorbate, so it may lack the Si–O stretching against the surface, in which mostly the slab's lighter atom moves. Modes against the surface are rough, and those under 100 cm⁻¹ aren't listed.", "free_per_cm": [2243, 2243, 2242, 2233, 977, 977, 908, 907, 907], "adsorbed_per_cm": [2127, 2082, 1554, 1525, 1263, 1237, 1147, 895, 815, 704, 678, 665, 612, 525, 435, 402, 348, 311, 294, 246, 128], "change_of_zero_point_energy_on_adsorption_eV": 0.09}, "other_relaxed_structures": [{"binding": "Its H is near enough to the surface's Ga for a long or partial bond.", "closest_bonds": ["adsorbate H (which had bonds to 1 Si) to surface Ga (which had bonds to 3 O), 2.00 Å"], "energy_from_the_same_zero_eV": -0.73}], "structure": {"about": "In Å, from the slab's nearest atom, with z along the outward normal.", "cell_ang": [[11.595, 0.0, 0.0], [-2.913, 11.854, 0.0], [0.0, 0.0, 25.0]], "adsorbate": ["Si 1.30 1.93 1.47", "H 1.67 3.65 1.41", "H 2.35 1.52 2.46", "H 0.92 0.20 1.41", "H 0.24 2.34 2.46"], "nearest_atoms_of_the_slab": ["Ga 0.00 0.00 0.00", "Ga 2.59 3.85 0.00", "O 0.03 1.94 0.16", "O 2.57 1.92 0.16", "O 2.81 5.76 0.15", "O -0.22 -1.91 0.15", "O 1.39 3.98 -1.47", "O 1.20 -0.13 -1.47", "Ga 1.24 6.55 -0.09", "Ga 1.36 -2.70 -0.09", "Ga -0.14 2.99 -1.31", "O -0.36 5.99 0.25", "Ga 2.73 0.86 -1.31", "O 2.95 -2.14 0.25", "O -1.45 -0.12 -1.29", "O 4.05 3.97 -1.29", "O -2.96 2.00 0.27", "O 5.55 1.85 0.27"]}}, "orbital_levels_from_the_vacuum_eV": {"about": "A thin slab's edges differ from a thick crystal's, and may be those of either face. An empty level within 1.2 eV of the vacuum is left out.", "r²SCAN+rVV10": {"clean_slab_over_the_whole_zone": {"highest_filled": -6.41, "lowest_empty": -4.49}, "free_adsorbate": {"highest_filled": -8.83}, "with_the_adsorbate_on_the_mesh": {"highest_filled": -6.58, "lowest_empty": -4.57, "shares_of_those_on_the_adsorbate": [0.0, 0.01]}}, "HSE06": {"clean_slab_over_the_whole_zone": {"highest_filled": -7.19, "lowest_empty": -4.08}, "free_adsorbate": {"highest_filled": -9.45}, "with_the_adsorbate_on_the_mesh": {"highest_filled": -7.36, "lowest_empty": -4.17, "shares_of_those_on_the_adsorbate": [0.75, 0.01]}}}, "notes_on_the_results": {"doubts": ["It counts as whole, but has 2 Si–H bonds stretched by over 18%, and so has gone part of the way to a reaction."]}, "runs_below": "They are those on the slab with its adsorbate, and any that ran out of memory. The references' had like inputs, and are left out with their warnings. The first steps were stopped after six on purpose, which the DFT code can call a failure.", "run_times": ["search for poses with the learned potential PET-MAD-S 1.6.0 and D3 (125 atoms): 1,448 s on 16 vCPUs (AMD EPYC).", "r²SCAN+rVV10 first steps from several poses in the DFT code, 4 runs (125 atoms): 119 to 319 s each on 8 vCPUs (AMD EPYC).", "r²SCAN+rVV10 relaxation, 2 runs (125 atoms): 85 to 94 s each on 8 vCPUs (AMD EPYC).", "relaxations with a learned potential, and not DFT (125 atoms): 10 s on one shared H100.", "r²SCAN+rVV10 forces at displaced structures, for vibrations, in the DFT code (125 atoms): 1,378 s on 8 vCPUs (AMD EPYC).", "r²SCAN+rVV10 single point, 3 runs (125 atoms): 154 to 273 s each on 8 vCPUs (AMD EPYC).", "rev-vdW-DF2 and RPBE single points, 2 runs (125 atoms): 48 to 69 s each on 8 vCPUs (AMD EPYC).", "HSE06 single point, 2 runs (125 atoms): 13 to 14 s each on one H200.", "ωB97M-V single point, 2 runs (125 atoms): 22 to 24 s each on one H200."]}